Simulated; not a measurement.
{"step": "Rh(hfac)(CO)2* → Rh(CO)2* + hfac*", "covered_by": "C2H5*, 7 in the cell, or 4.5 a nm²", "abbreviations": {"hfac": "hexafluoroacetylacetonate, C5HO2F6"}, "face": "Rh(111)", "about": "Part of a network of reactions for the thermal atomic layer deposition of Rh on itself. The slab was cut from the crystal at rev-vdW-DF2's lattice (a = 3.811 Å), and is 6.6 Å thick, with its lowest 50% of atoms held. In rev-vdW-DF2's tests of this slab with Cl, CO and an adatom, a finer k-mesh than the energies' moved an energy of adsorption by up to 0.01 eV (0.6%), a wider cell (where the site was the same) by 0.04 eV (2.1%), and more held layers by 0.06 eV (3.0%), where the percentages are of those energies' mean size. The clean slab has no moment in rev-vdW-DF2, but r²SCAN+rVV10 has a magnetic state that is 3 meV an atom lower, which isn't used.", "method": "Plane-wave PAW DFT in our DFT code. rev-vdW-DF2 made the structures and vibrations, from starts that learned potentials proposed, and r²SCAN+rVV10, optB88-vdW and RPBE are single points on those structures. optB88-vdW is close kin to rev-vdW-DF2, so their agreement shows little. RPBE has no dispersion, so it binds large fragments too weakly, to the slab and to each other. A star marks what is adsorbed. Energies are electronic, with no zero-point energy unless they say so. PET-MAD ran with D3 dispersion. The slab is Rh100, with its lowest 50 atoms held, in a cell of 1.57 nm² by 27.5 Å, with a dipole correction. Its k-mesh is 2×2 shifted for structures and 3×3 for energies, which are extrapolated from a Gaussian smearing of 0.2 eV. Each energy had a search for lower electronic states. rev-vdW-DF2's also tested for a magnet, and the other methods have spin only where it found one. In a bond or a structure the slab's atoms are marked (s) and the layer's (l), and z is from the slab's highest atom under the layer alone. Atoms count as bonded within 1.22 times the sum of their covalent radii plus 0.1 Å, and hollows of different stacking aren't told apart. Wavenumbers are with the slab held still, so by the reduced mass the stretch of a bond to one of its atoms is too low, by up to about half where that atom is much the lighter. The layer is held still too, so the stretch of a heavy atom's bond to one of its light atoms can be several times too low. The layer's copies are spectators, and whatever the equation names is added to them. Every structure has that same count, which stay whole on the slab but are arranged anew, and its energy is taken against the layer alone, as its own search arranged it, which needn't be the lowest way. What is added can squeeze the spectators into the rest of a small cell, which can cost more than on a wide face at this coverage. Only a metal atom that is added, bare or in a complex, may bond to spectators, and not if one of its ligands is their like. Any other bond to one counts as another species, and so as another step. Whether such a layer would form, or last at a process's temperature, isn't tested here. Each reactant and product is at its lowest found, in a cell of its own with the whole layer. But Rh(hfac)(CO)2* was sought by landing the free molecule, so a lower form may lie behind a barrier. A path may pass through such a form, and the values still count from the given one.", "the_layer_alone_in_rev-vdW-DF2": {"copies_by_their_bonds": {"C to 1 Rh": 7}}, "search": "The learned potential PET-MAD began 64 scans, tried tops in 112 further arrangements of the spectators, and refined the lowest. DFT tried 1 of its lowest paths, and a lower one may exist. Moves between sites, of the spectators too, are taken to be faster than the step.", "known_errors": ["Against 15 barriers of small molecules on Ru, Rh, Ir and NiAl, derived from measurements (three are those of functionals that match molecular beams, one of them RPBE), the mean absolute error was 0.41 eV (46% of the mean size) in rev-vdW-DF2, 0.50 (55%) in r²SCAN+rVV10, 0.35 (39%) in optB88-vdW and 0.16 (18%) in RPBE. On average rev-vdW-DF2 put the 7 from the gas 0.56 eV (77%) too low, the 5 splittings on the surface 0.29 eV (31%) too low and the 3 recombinations 0.28 eV (22%) too high. In rev-vdW-DF2, 29 differences between them of over 0.2 eV (0.87 on average) were 58% off, and 86% had the right sign. So rev-vdW-DF2 missed our pass mark (0.2 eV and 25%, with differences under 50% off and 85% right in sign). RPBE met it. Trends between faces are barely tested. No measured case had a halogen, a precursor or a large ligand, or was on Mo or a silicide.", "In all 26 whole reactions that were checked against tabulated enthalpies (of metal halides, carbonyls and RuO₄), all four methods put the way from the gaseous precursor to the film too far uphill, by a mean 1.6 to 1.9 eV a molecule (47% to 57% of the mean size). Their spread doesn't show this error, and how it's shared among the steps is unknown.", "That check is of clean faces. Among spectators only two values were checked, water's binding among O on Ru and CO's barrier to burning among O on Rh (with 0.44 of a layer, against the measured 0.5), and the mean absolute error was 0.18 eV (20% of the mean size) in rev-vdW-DF2, 0.33 (37%) in r²SCAN+rVV10, 0.18 (21%) in optB88-vdW and 0.27 (30%) in RPBE. These are too few for a pass.", "A lower arrangement may exist. A fragment that is no step's reactant has seldom had such a start.", "Of 161 random states and tops on covered faces, a search twice as long from another seed found one lower by over 0.1 eV for 29 (18%), by 1.12 eV at most, and only a higher one for 25. It found one for 1 of the 2 that had none.", "In 14 random cases with no spin in the narrower cells, VASP's r²SCAN+rVV10 gave the saddles' heights over their two ends within 0.008 eV of this program's on average (1.0% of their mean size), and 0.04 eV at worst."], "outcome": "The top is a saddle that was converged on DFT's forces, with a negative curvature along its mode. DFT relaxations from its two sides gave the structures before and after it. Those could stop at 0.05 eV/Å, so either may be a shelf and no true minimum.", "top_above_the_reactants_eV": {"covered": {"rev-vdW-DF2": 1.95, "r²SCAN+rVV10": 1.77, "optB88-vdW": 2.06, "RPBE": 3.19, "range": "1.42 eV, 63% of their mean size (0.29 eV without RPBE)"}, "clean": {"rev-vdW-DF2": 0.87, "r²SCAN+rVV10": 0.89, "optB88-vdW": 0.9, "RPBE": 0.88}}, "top_above_the_free_molecule_eV": {"covered": {"rev-vdW-DF2": -0.35, "r²SCAN+rVV10": -1.18, "optB88-vdW": -0.35, "RPBE": 4.03, "range": "5.21 eV, 353% of their mean size (0.83 eV without RPBE)", "signs": "differ, but only by RPBE's"}, "clean": {"rev-vdW-DF2": -2.52, "r²SCAN+rVV10": -3.37, "optB88-vdW": -2.52, "RPBE": 0.47}}, "rise_of_the_top_from_the_clean_face_eV": {"rev-vdW-DF2": 2.17, "r²SCAN+rVV10": 2.19, "optB88-vdW": 2.17, "RPBE": 3.55, "range": "1.38 eV, 55% of their mean size (0.02 eV without RPBE)", "signs": "agree"}, "entrance": "PET-MAD pressed the molecule through the layer onto the slab and lifted it off in several ways, and DFT relaxed only the highest point of the lowest one or two, with the height of its centre held and springs that keep its bonds from stretching far, which can raise it. A point whose layer then moved by over 0.8 Å is passed over, so the easiest way in may be lower. It lay 4.8 Å from the slab, and at -0.11 eV against the free molecule in rev-vdW-DF2. So no clear barrier over the gas was seen, but the potential may hide one further in. The layer moved by up to 0.6 Å in that relaxation, so a point further in may lie higher.", "rates": {"about": "By transition-state theory, at kT/h over the highest in free energy of the top and the two sides, with no tunnelling, diffusion or count of equivalent paths. Where two fragments meet, a constant is per site, and is to be multiplied by both coverages. The adsorbate's atoms vibrate harmonically on a rigid slab, with imaginary modes and those under 50 cm⁻¹ raised to that, which understates the entropy of what is loosely bound. They leave out the layer's own vibrations and the entropy of its arrangements. The products apart have no energy here, so no rise to them is counted.", "°C": [200, 300, 400], "forward": {"rev-vdW-DF2_zero_point_change_to_the_top_eV": -0.07, "rev-vdW-DF2_prefactor_over_the_top_at_300_°C_per_s": "2.8e+11", "log10_rate_constant_per_s": {"rev-vdW-DF2": [-8.6, -5.1, -2.6], "r²SCAN+rVV10": [-6.7, -3.6, -1.3], "optB88-vdW": [-9.8, -6.0, -3.4], "RPBE": [-21.8, -16.0, -11.9], "range": [15.1, 12.4, 10.6], "range_without_RPBE": [3.1, 2.4, 2.1]}}, "from_the_gas": {"about": "Of an ideal gas that is trapped at every collision, and then either leaves or takes this step, on 15 sites a nm². It assumes a free way to where the path begins, which may be a ready hole in the layer, so the real chance may be orders of magnitude lower.", "collisions_per_site_and_s_at_10_Pa": [4200.0, 3800.0, 3500.0], "log10_chance_per_collision_if_the_way_in_is_free": {"rev-vdW-DF2": [-3.7, -4.4, -4.8], "r²SCAN+rVV10": [0.0, 0.0, 0.0], "optB88-vdW": [-3.8, -4.4, -4.8], "RPBE": [-50.4, -42.9, -37.6], "range": [50.4, 42.9, 37.6], "range_without_RPBE": [3.8, 4.4, 4.8]}}}, "in_rev-vdW-DF2": {"apart": {"Rh(hfac)(CO)2*": "Rh to 3 Rh; C to 1 Rh (×2)"}, "along_the_path": {"before": {"eV_against_the_top_on_the_structures_mesh": -0.15, "parting_Rh1–O11_Å": 2.3, "bonded": "Rh to 3 Rh; C to 1 Rh (×3); O to 1 Rh (×2)"}, "top": {"eV_against_the_top_on_the_structures_mesh": 0.0, "parting_Rh1–O11_Å": 2.8, "bonded": "Rh to 3 Rh; C to 1 Rh (×3); O to 1 Rh (×2)"}, "after": {"eV_against_the_top_on_the_structures_mesh": -0.2, "parting_Rh1–O11_Å": 3.58, "bonded": "Rh to 3 Rh; C to 1 Rh (×3); O to 1 Rh (×2)"}}, "at_the_top": {"bonds_to_the_slab_Å": {"Rh1–Rh(s)": [2.56, 2.72, 3.1], "C2–Rh(s)": [1.99], "O6–Rh(s)": [2.13], "C8–Rh(s)": [2.1], "C10–Rh(s)": [2.16], "O11–Rh(s)": [2.08]}, "own_bonds_Å": {"Rh1–C2": 1.95, "C2–O3": 1.19, "Rh1–C4": 1.87, "C4–O5": 1.16, "O6–C7": 1.24, "C7–C8": 1.48, "C8–C10": 1.53, "C10–O11": 1.36, "C10–C12": 1.57, "C12–F13": 1.35, "C12–F14": 1.36, "C12–F15": 1.37, "C7–C16": 1.56, "C16–F17": 1.34, "C16–F18": 1.35, "C16–F19": 1.36}, "bader_charge_e": -1.12, "bader_charges_e": {"Rh1": 0.31, "C2": 0.83, "O3": -1.11, "C4": 0.93, "O5": -1.11, "O6": -1.06, "C7": 0.89, "C8": -0.1, "C10": 0.52, "O11": -0.98, "C12": 1.72, "F13": -0.62, "F14": -0.63, "F15": -0.65, "C16": 1.76, "F17": -0.63, "F18": -0.62, "F19": -0.62}, "work_function_eV": {"the_layer_alone": 4.4, "with_it": 4.97}, "wavenumbers_cm-1": "54i 37 50 60 75 77 97 98 107 130 140 143 153 165 171 183 208 223 224 237 285 328 355 366 377 402 448 453 459 475 481 506 513 524 556 576 581 661 683 724 763 790 909 959 1019 1041 1072 1078 1099 1124 1137 1176 1258 1540 1751 1954 3040", "to_the_nearest_spectators_Å": ["H9–H(l) 1.84", "Rh1–H(l) 2.14", "F15–H(l) 2.25"], "structure_Å": "Rh1 0.00 0.00 2.09; C2 1.93 0.19 1.94; O3 2.82 0.25 2.72; C4 -0.27 0.82 3.75; O5 -0.43 1.44 4.72; O6 -2.10 -2.43 2.00; C7 -1.51 -3.35 2.58; C8 -0.63 -4.36 1.94; H9 -0.74 -5.32 2.45; C10 0.84 -3.93 1.95; O11 1.02 -2.59 1.79; C12 1.65 -4.44 3.19; F13 1.94 -3.45 4.05; F14 0.96 -5.38 3.90; F15 2.83 -5.04 2.86; C16 -1.67 -3.34 4.13; F17 -2.66 -2.53 4.53; F18 -0.53 -2.90 4.71; F19 -1.92 -4.58 4.60; Rh(s) 0.32 -2.15 -0.12; Rh(s) -1.08 0.16 -0.23; Rh(s) 1.69 0.18 -0.03; Rh(s) -2.41 -2.23 -0.10; Rh(s) -1.05 -4.57 -0.10; Rh(s) 1.59 -4.54 0.01; H(l) -0.68 -7.05 3.08; H(l) -2.14 0.06 2.06; H(l) 4.57 -4.25 1.66"}}, "notes": ["In RPBE the reactant lies above the free molecule at this structure, so barriers and rates from that state mean little there."], "run_times": ["a search for a fragment's layers with the learned potential PET-MAD (212 atoms): 8,177 s on 16 vCPUs (AMD EPYC).", "anneals by molecular dynamics, and relaxations with a learned potential, and not DFT (149 atoms): 92 s on one shared H100.", "relaxations with a learned potential, and not DFT (149 atoms): 2 s on one shared H100.", "rev-vdW-DF2 relaxation of a slab in our DFT code, 4 runs (149 atoms): 174 to 1,814 s each on 16 vCPUs (AMD EPYC, Intel Xeon).", "rev-vdW-DF2 single point on a slab in our DFT code, with a search for lower electronic states, 3 runs (149 atoms): 294 to 2,530 s each on 16 vCPUs (Intel Xeon).", "a search for a fragment's poses with the learned potential PET-MAD (119 atoms): 3,265 s on 16 vCPUs (Intel Xeon).", "a search for a step's saddles with the learned potential PET-MAD, 2 runs (119 to 168 atoms): 2,594 to 7,826 s each on 16 vCPUs (AMD EPYC).", "a search for a fragment's poses among spectators with the learned potential PET-MAD (168 atoms): 2,334 s on 16 vCPUs (AMD EPYC).", "rev-vdW-DF2 search for a saddle and its ends in our DFT code, with the learned potential PET-MAD choosing the steps (168 atoms): 1,187 s on 16 vCPUs (AMD EPYC).", "r²SCAN+rVV10 single point on a slab in our DFT code, with a search for lower electronic states, 2 runs (149 to 168 atoms): 519 to 924 s each on 16 vCPUs (AMD EPYC, Intel Xeon).", "optB88-vdW single point on a slab in our DFT code, with a search for lower electronic states, 2 runs (149 to 168 atoms): 115 to 141 s each on 16 vCPUs (AMD EPYC).", "RPBE single point on a slab in our DFT code, with a search for lower electronic states, 2 runs (149 to 168 atoms): 128 to 183 s each on 16 vCPUs (AMD EPYC).", "a run of our DFT code that needed more memory (168 atoms): 484 s on 16 vCPUs (AMD EPYC).", "rev-vdW-DF2 single point on a slab in our DFT code, with a search for lower electronic states (168 atoms): 825 s on 32 vCPUs (AMD EPYC).", "rev-vdW-DF2 force constants of an adsorbate by finite differences in our DFT code, 4 runs (168 atoms): 983 to 4,422 s each on 16 vCPUs (AMD EPYC, Intel Xeon)."]}